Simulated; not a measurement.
{"formula": "TiNb3Ga2", "space_group": "Cmmm", "property": "Bader charges", "method": {"name": "r²SCAN, with Bader's analysis of the density", "program": "our DFT code", "known_error": "In our tests on over 100 crystals, our DFT code's and VASP's mean charges of an element differed by 0.01 e in the median, and by about 0.3 e at most, in perchlorates, where our DFT code's match a calculation with all the electrons."}, "notes": ["Sites are numbered by element in the order of the structure's list, and are given only where an element's atoms differ by 0.05 e or more.", "A Bader charge is not an oxidation state: in a salt it's usually smaller, and in an alloy it also counts how the atoms share the space.", "Our own script averages the atoms' charges, and gives any maximum of the density on a bond between two like atoms of a non-metal or metalloid to those atoms.", "Electrons between the atoms, as in an electride, count as an atom's unless the density has a maximum there."], "structure": {"cell": {"a": 3.759, "b": 13.211, "c": 4.025}, "sites": [["Ti", "2a", 0, 0, 0], ["Nb", "2c", 0.5, 0, 0.5], ["Nb", "4j", 0, 0.17, 0.5], ["Ga", "4i", 0, 0.341, 0]], "relaxed_in": "r²SCAN", "starting_structure": "a calculated one from the Alexandria database"}, "values": {"mean_charges_e": {"Ti": 0.98, "Nb": 0.25, "Ga": -0.86}, "charges_of_unlike_sites_e": {"Nb1": 0.02, "Nb2": 0.36}, "mean_basin_volumes_Å3": {"Ti": 11.3, "Nb": 17.5, "Ga": 18.1}}, "ground_state": {"method": "r²SCAN", "program": "our DFT code", "energy_above_hull_meV_per_atom": 113, "magnetic_order": "none"}, "run_times": {"this_property": ["Our DFT code, r²SCAN single point with Bader charges (6 atoms, 900 k-points): 36 s on 4 vCPUs (Intel Xeon)."]}}